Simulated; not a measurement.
{"formula": "K3PrPm2O6", "space_group": "C2/m", "property": "Bader charges", "method": {"name": "r²SCAN, with Bader's analysis of the density", "program": "our DFT code", "known_error": "In our tests on ten compounds of lanthanides with 4f in the core, our DFT code's charge on the lanthanide was 0.03 to 0.08 e higher than VASP's, and no other element's differed by more."}, "notes": ["A Bader charge is not an oxidation state: in a salt it's usually smaller, and in an alloy it also counts how the atoms share the space.", "Our own script averages the atoms' charges, and gives any maximum of the density on a bond between two like atoms of a non-metal or metalloid to those atoms.", "The remaining notes are on the crystal's structure and ground state.", "Pr and Pm are calculated as trivalent, with their 4f electrons held in the core, so those moments and levels are left out. Their PAW files are pslibrary's, regenerated with an added f projector that was set by agreement with VASP.", "Pr's filled 4f level can really lie above the anions' bands, and narrow the gap greatly.", "The gap in r²SCAN is usually too narrow, unless a real 4f level lies inside it."], "values": {"mean_charges_e": {"K": 0.81, "Pr": 2.11, "Pm": 2.1, "O": -1.46}, "mean_basin_volumes_Å3": {"K": 19.5, "Pr": 17.9, "Pm": 16.6, "O": 17.0}}, "structure": {"cell": {"a": 6.26, "b": 10.843, "c": 6.579, "beta": 108.49}, "sites": [["K", "2a", 0, 0, 0], ["K", "4g", 0, 0.3324, 0], ["Pr", "2d", 0, 0.5, 0.5], ["Pm", "4h", 0, 0.1666, 0.5], ["O", "4i", 0.2262, 0, 0.693], ["O", "8j", 0.2333, 0.331, 0.6927]], "relaxed_in": "r²SCAN", "starting_structure": "a calculated one from the Alexandria database"}, "ground_state": {"method": "r²SCAN", "program": "our DFT code", "energy_above_hull_meV_per_atom": 1, "magnetic_order_without_4f_moments": "none"}, "run_times": {"this_property": ["Our DFT code, r²SCAN single point with Bader charges (12 atoms, 192 k-points): 28 s on 4 vCPUs (Intel Xeon)."]}}